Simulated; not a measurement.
{"material": "Ti₂In₅ on InP(001)", "family": "metallic compounds on III–V and II–VI semiconductors", "design": {"semiconductor": "InP", "face": "(001)", "contact": "Ti2In5"}, "name": "Ti₂In₅ on InP(001)", "semiconductor": "InP", "semiconductor_face": "(001)", "contact": "Ti2In5", "contact_structure": "relaxed from COD 7222709", "contact_space_group": "P4/mbm", "spin": "none, so any magnetic order is left out", "terminating_element": null, "segregated_element": null, "method": "Periodic cells of alternating semiconductor and contact, each with two interfaces and its own orientation of the contact, which takes the strain. The learned potential PET-MAD chose each cell's endings and arrangement. Our DFT code then relaxed all but the semiconductor's middle in r²SCAN (PAW, 480 eV). A barrier joins r²SCAN's Fermi level to the bulk's HSE06 band edges through the electrostatic potential in that middle, with spin–orbit coupling in the valence edge. It and the interface energy are means of the cell's two interfaces. The interface energy is against the bulk semiconductor and the strained contact, whose strain energy is the learned potential's, at the chemical potentials given, which are in the middle of any range that is left free, and against the pure element for any added atoms. That with no reservoir has each cell at the potentials that favour it least, of those that the two crystals allow. A relaxation has settled once its forces are under 0.12 eV/Å and the next step promises under 0.03 eV, or once they are under 0.35 eV/Å and two steps have gained under 0.03 eV.", "check_against_measurements": {"summary": "This method failed its comparison with measurements on such contacts. Against 47 published barriers of cleanly laid contacts on III–V crystals, nearly all pure metals and two on an antimony-covered face, it was 0.30 eV off (root mean square), and 0.19 eV too low on average. The difference between two contacts on one crystal was 0.22 eV off, which is worse than the 0.17 eV of predicting none, though the difference between two semiconductors under one metal did beat that. These compounds, the ordered alloys and interface energies are unchecked. So these values are this method's, and aren't known to be a real contact's.", "properties": {}}, "notes": ["every interface is clean and at 0 K; the search lets the outer 3 to 4 Å of each crystal mix, which for a reactive metal can take up most or all of the contact, as that may be only 11 Å thick", "the search is short and can miss the lowest arrangement, and the barriers have no image lowering or band bending", "the k-mesh is shifted to leave out the zone's centre, so states at a band's very edge aren't sampled; a negative barrier means that the Fermi level lies in the band, and its size is rough", "VASP supplied the band edges' small steps from the k-mesh to the true extrema, and the spin–orbit shift"], "electron_barrier_eV": 0.21, "hole_barrier_eV": 1.13, "hse06_band_gap_eV": 1.34, "interface_energy_J_per_m2": 0.52, "interface_energy_with_no_reservoir_J_per_m2": 0.78, "values_are": "means over the cells", "cells_without_a_result": 0, "barrier_standard_error_eV": 0.1, "barrier_standard_error_is": "from the 0.14 eV by which such a contact's cells usually scatter", "chemical_potentials_against_the_elements_eV": {"In": -0.17, "P": -0.58, "Ti": -0.43}, "cells": [{"contact_face": "(110)", "contact_strains_percent": [4.0, -1.1], "area_angstrom2": 87.1, "formula": "In83P44Ti22", "electron_barrier_eV": 0.22, "hole_barrier_eV": 1.12, "interface_energy_J_per_m2": 0.49, "k_mesh": [6, 2, 1], "largest_force_eV_per_angstrom": 0.065, "relaxation_settled": true, "thickest_mixed_layer_angstrom": 1.3, "contact_atoms": 65, "contact_atoms_over_3.6_angstrom_from_the_semiconductors": 42, "structure_from_the_learned_potential": {"lattice_angstrom": [[4.174, 4.174, 0.0], [-12.523, 8.349, 0.0], [-2.005, -1.812, 40.818]], "species": ["In", "In", "Ti", "In", "In", "Ti", "In", "In", "In", "In", "P", "Ti", "Ti", "Ti", "Ti", "In", "In", "Ti", "In", "Ti", "P", "P", "P", "P", "In", "In", "In", "In", "In", "P", "P", "P", "P", "P", "In", "In", "In", "In", "In", "P", "P", "P", "P", "P", "In", "In", "In", "In", "In", "P", "P", "P", "P", "P", "In", "In", "In", "In", "In", "P", "P", "P", "P", "P", "In", "In", "In", "In", "In", "P", "P", "P", "P", "P", "In", "In", "In", "In", "In", "P", "P", "P", "P", "P", "In", "In", "In", "In", "In", "P", "P", "P", "P", "P", "In", "In", "In", "In", "In", "P", "P", "P", "P", "In", "In", "In", "In", "Ti", "Ti", "Ti", "Ti", "In", "In", "In", "In", "Ti", "Ti", "In", "In", "In", "In", "Ti", "Ti", "In", "In", "In", "In", "In", "In", "In", "In", "Ti", "Ti", "Ti", "Ti", "In", "In", "In", "In", "In", "In", "In", "In", "In", "In", "In", "In", "Ti", "Ti"], "cartesian_positions_angstrom": [[2.061, 3.698, -16.013], [-2.272, 4.073, -16.009], [-7.453, 6.911, -16.072], [-0.054, 1.629, -15.875], [-0.142, 6.12, -15.871], [-5.346, 9.032, -15.93], [-8.369, 9.966, -15.473], [-2.291, 8.318, -15.23], [-4.435, 6.242, -15.252], [-10.286, 7.784, -15.13], [-6.554, 7.898, -14.111], [-4.002, 3.925, -13.519], [3.848, 3.892, -13.492], [1.684, 1.884, -13.478], [-1.928, 5.952, -13.45], [-1.207, 3.016, -13.352], [1.069, 4.827, -13.323], [-6.513, 10.019, -13.119], [-3.864, 8.745, -12.8], [-8.485, 7.568, -12.766], [-8.74, 10.027, -12.173], [-4.018, 6.06, -12.057], [-0.144, 6.544, -11.694], [0.012, 1.346, -11.66], [-6.42, 6.37, -10.734], [-6.019, 10.587, -10.431], [-2.128, 2.042, -10.237], [-10.414, 10.34, -10.218], [-2.222, 6.248, -10.196], [-6.203, 8.39, -9.014], [-6.305, 4.314, -8.994], [2.049, 4.106, -8.815], [-2.105, 4.143, -8.799], [-10.4, 8.296, -8.735], [-0.008, -0.036, -7.343], [-4.178, 8.381, -7.444], [-8.218, 8.335, -7.406], [-0.026, 4.164, -7.319], [-4.274, 4.207, -7.414], [-0.007, 2.063, -5.894], [-8.335, 6.259, -5.917], [-8.343, 10.4, -5.9], [-0.009, 6.29, -5.922], [-4.173, 6.292, -5.936], [-6.262, 10.436, -4.428], [-2.087, 6.262, -4.428], [-6.262, 6.262, -4.428], [2.087, 2.087, -4.428], [-2.087, 2.087, -4.428], [-10.436, 8.349, -2.952], [-6.262, 4.174, -2.952], [-6.262, 8.349, -2.952], [2.087, 4.174, -2.952], [-2.087, 4.174, -2.952], [-4.174, 8.349, -1.476], [0.0, 4.174, -1.476], [-4.174, 4.174, -1.476], [-8.349, 8.349, -1.476], [0.0, 0.0, -1.476], [-8.349, 6.262, 0.0], [0.0, 6.262, 0.0], [-4.174, 6.262, 0.0], [-8.349, 10.436, 0.0], [0.0, 2.087, 0.0], [-2.087, 6.262, 1.476], [2.087, 2.087, 1.476], [-2.087, 2.087, 1.476], [-6.262, 6.262, 1.476], [-6.262, 10.436, 1.476], [-6.262, 4.174, 2.952], [2.087, 4.174, 2.952], [-2.087, 4.174, 2.952], [-6.262, 8.349, 2.952], [-10.436, 8.349, 2.952], [0.0, 4.174, 4.428], [-8.349, 8.349, 4.428], [0.0, 0.0, 4.428], [-4.174, 4.174, 4.428], [-4.174, 8.349, 4.428], [-0.036, 6.268, 5.896], [-8.293, 10.428, 5.932], [0.033, 2.078, 5.9], [-4.227, 6.27, 5.932], [-8.35, 6.26, 5.915], [2.129, 1.992, 7.367], [-6.313, 6.337, 7.442], [-6.211, 10.371, 7.449], [-2.092, 2.094, 7.283], [-2.127, 6.339, 7.369], [2.099, 4.163, 8.723], [-2.118, 4.181, 8.75], [-2.187, 8.402, 8.904], [-10.29, 8.293, 8.927], [-6.27, 8.35, 9.037], [-8.337, 12.399, 10.133], [0.0, 4.179, 10.139], [-4.186, 4.319, 10.198], [-4.168, 8.404, 10.592], [-8.319, 8.33, 10.685], [0.364, 1.982, 11.551], [-0.43, 6.342, 11.573], [-8.599, 10.642, 12.011], [-4.06, 6.08, 12.093], [-8.507, 6.212, 12.79], [-6.06, 7.887, 13.077], [-1.198, 3.191, 13.275], [1.139, 5.103, 13.307], [-0.2, 0.22, 13.291], [-4.027, 3.876, 13.33], [1.895, 2.306, 13.372], [-1.956, 5.973, 13.401], [-6.634, 4.434, 14.552], [-10.135, 8.017, 14.608], [-7.985, 10.044, 14.731], [-4.404, 6.371, 15.089], [-5.237, 9.322, 15.571], [-7.322, 7.207, 15.6], [0.111, 1.952, 15.746], [-0.139, 6.295, 15.77], [2.329, 3.916, 15.864], [-2.285, 4.262, 15.892], [-2.094, 2.017, 17.821], [-0.001, 4.11, 17.822], [-7.158, 4.972, 17.628], [-5.159, 7.151, 17.822], [-9.581, 7.42, 17.619], [-7.437, 9.452, 17.737], [-0.837, 7.024, 18.696], [-2.935, 4.948, 18.784], [0.803, 1.198, 18.678], [2.882, 3.292, 18.788], [-5.489, 5.405, 20.268], [-3.393, 7.5, 20.258], [-9.177, 9.085, 20.246], [-7.091, 11.175, 20.241], [-1.051, 3.075, 20.334], [1.027, 5.172, 20.337], [-8.365, 6.209, 20.11], [-6.293, 8.311, 20.29], [0.832, 1.181, 21.891], [2.903, 3.288, 21.985], [-0.852, 7.067, 21.88], [-2.923, 4.966, 21.98], [-9.523, 7.296, 22.673], [-7.52, 9.452, 22.784], [-7.25, 5.079, 22.7], [-5.109, 7.088, 22.754], [-0.018, 4.141, 22.838], [-2.107, 2.05, 22.839]]}, "structure_relaxed_in_r2scan": {"lattice_angstrom": [[4.174, 4.174, 0.0], [-12.523, 8.349, 0.0], [-1.982, -1.723, 40.687]], "species": ["In", "In", "Ti", "In", "In", "Ti", "In", "In", "In", "In", "P", "Ti", "Ti", "Ti", "Ti", "In", "In", "Ti", "In", "Ti", "P", "P", "P", "P", "In", "In", "In", "In", "In", "P", "P", "P", "P", "P", "In", "In", "In", "In", "In", "P", "P", "P", "P", "P", "In", "In", "In", "In", "In", "P", "P", "P", "P", "P", "In", "In", "In", "In", "In", "P", "P", "P", "P", "P", "In", "In", "In", "In", "In", "P", "P", "P", "P", "P", "In", "In", "In", "In", "In", "P", "P", "P", "P", "P", "In", "In", "In", "In", "In", "P", "P", "P", "P", "P", "In", "In", "In", "In", "In", "P", "P", "P", "P", "In", "In", "In", "In", "Ti", "Ti", "Ti", "Ti", "In", "In", "In", "In", "Ti", "Ti", "In", "In", "In", "In", "Ti", "Ti", "In", "In", "In", "In", "In", "In", "In", "In", "Ti", "Ti", "Ti", "Ti", "In", "In", "In", "In", "In", "In", "In", "In", "In", "In", "In", "In", "Ti", "Ti"], "cartesian_positions_angstrom": [[2.069, 3.618, -15.932], [-2.302, 3.993, -15.985], [-7.48, 6.804, -15.983], [-0.046, 1.544, -15.826], [-0.144, 6.003, -15.813], [-5.332, 8.948, -15.928], [-8.387, 9.827, -15.37], [-2.284, 8.204, -15.25], [-4.436, 6.15, -15.292], [-10.339, 7.649, -15.017], [-6.465, 7.802, -14.088], [-4.009, 3.828, -13.533], [3.831, 3.852, -13.431], [1.672, 1.824, -13.415], [-1.919, 5.884, -13.442], [-1.242, 2.977, -13.304], [1.074, 4.722, -13.221], [-6.471, 9.866, -13.0], [-3.813, 8.693, -12.892], [-8.497, 7.536, -12.818], [-8.729, 9.96, -12.192], [-4.035, 6.002, -12.088], [-0.098, 6.511, -11.677], [-0.068, 1.298, -11.623], [-6.47, 6.46, -10.764], [-5.923, 10.701, -10.386], [-2.141, 2.089, -10.195], [-10.486, 10.472, -10.305], [-2.228, 6.265, -10.239], [-6.199, 8.464, -9.016], [-6.315, 4.346, -9.024], [2.053, 4.152, -8.782], [-2.104, 4.192, -8.782], [-10.382, 8.429, -8.756], [0.016, -0.015, -7.351], [-4.172, 8.406, -7.454], [-8.21, 8.381, -7.408], [-0.027, 4.19, -7.301], [-4.288, 4.224, -7.433], [-0.008, 2.079, -5.885], [-8.334, 6.288, -5.917], [-8.337, 10.432, -5.888], [-0.012, 6.317, -5.91], [-4.18, 6.307, -5.939], [-6.262, 10.436, -4.428], [-2.087, 6.262, -4.428], [-6.262, 6.262, -4.428], [2.087, 2.087, -4.428], [-2.087, 2.087, -4.428], [-10.436, 8.349, -2.952], [-6.262, 4.174, -2.952], [-6.262, 8.349, -2.952], [2.087, 4.174, -2.952], [-2.087, 4.174, -2.952], [-4.174, 8.349, -1.476], [0.0, 4.174, -1.476], [-4.174, 4.174, -1.476], [-8.349, 8.349, -1.476], [0.0, 0.0, -1.476], [-8.349, 6.262, 0.0], [0.0, 6.262, 0.0], [-4.174, 6.262, 0.0], [-8.349, 10.436, 0.0], [0.0, 2.087, 0.0], [-2.087, 6.262, 1.476], [2.087, 2.087, 1.476], [-2.087, 2.087, 1.476], [-6.262, 6.262, 1.476], [-6.262, 10.436, 1.476], [-6.262, 4.174, 2.952], [2.087, 4.174, 2.952], [-2.087, 4.174, 2.952], [-6.262, 8.349, 2.952], [-10.436, 8.349, 2.952], [0.0, 4.174, 4.428], [-8.349, 8.349, 4.428], [0.0, 0.0, 4.428], [-4.174, 4.174, 4.428], [-4.174, 8.349, 4.428], [-0.039, 6.267, 5.889], [-8.299, 10.424, 5.926], [0.023, 2.083, 5.892], [-4.226, 6.274, 5.926], [-8.354, 6.26, 5.917], [2.118, 1.996, 7.363], [-6.308, 6.345, 7.453], [-6.223, 10.351, 7.463], [-2.1, 2.101, 7.292], [-2.126, 6.334, 7.373], [2.1, 4.166, 8.72], [-2.135, 4.186, 8.764], [-2.17, 8.402, 8.898], [-10.331, 8.292, 8.908], [-6.273, 8.341, 9.076], [-8.358, 12.4, 10.167], [-0.002, 4.173, 10.131], [-4.196, 4.333, 10.248], [-4.127, 8.434, 10.62], [-8.385, 8.291, 10.68], [0.401, 2.0, 11.542], [-0.429, 6.315, 11.564], [-8.589, 10.62, 12.03], [-4.071, 6.102, 12.148], [-8.492, 6.25, 12.821], [-6.022, 7.917, 13.181], [-1.216, 3.203, 13.181], [1.169, 5.082, 13.25], [-0.182, 0.221, 13.298], [-4.004, 3.847, 13.329], [1.9, 2.301, 13.397], [-1.929, 5.976, 13.42], [-6.607, 4.491, 14.529], [-10.146, 8.011, 14.632], [-8.004, 10.05, 14.791], [-4.347, 6.416, 15.131], [-5.219, 9.362, 15.615], [-7.349, 7.216, 15.636], [0.052, 2.004, 15.707], [-0.077, 6.247, 15.744], [2.334, 3.912, 15.853], [-2.284, 4.27, 15.867], [-2.094, 2.02, 17.793], [-0.001, 4.113, 17.795], [-7.179, 5.002, 17.639], [-5.162, 7.164, 17.812], [-9.577, 7.412, 17.648], [-7.441, 9.452, 17.744], [-0.824, 7.003, 18.683], [-2.922, 4.937, 18.748], [0.783, 1.225, 18.679], [2.871, 3.306, 18.749], [-5.486, 5.389, 20.2], [-3.379, 7.498, 20.209], [-9.195, 9.107, 20.21], [-7.108, 11.193, 20.209], [-1.067, 3.088, 20.3], [1.033, 5.165, 20.298], [-8.38, 6.215, 20.111], [-6.308, 8.315, 20.278], [0.82, 1.189, 21.864], [2.889, 3.294, 21.914], [-0.85, 7.051, 21.815], [-2.932, 4.956, 21.925], [-9.546, 7.329, 22.645], [-7.546, 9.493, 22.737], [-7.244, 5.075, 22.63], [-5.079, 7.07, 22.664], [-0.004, 4.139, 22.794], [-2.101, 2.043, 22.795]]}}, {"contact_face": "(100)", "contact_strains_percent": [4.2, -7.0], "area_angstrom2": 87.1, "formula": "In79P44Ti21", "electron_barrier_eV": 0.2, "hole_barrier_eV": 1.14, "interface_energy_J_per_m2": 0.55, "rough_electron_barriers_at_the_semiconductors_upper_and_lower_faces_from_the_field_in_its_middle_eV": [0.27, 0.12], "k_mesh": [4, 4, 1], "largest_force_eV_per_angstrom": 0.077, "relaxation_settled": true, "thickest_mixed_layer_angstrom": 1.0, "contact_atoms": 60, "contact_atoms_over_3.6_angstrom_from_the_semiconductors": 34, "structure_from_the_learned_potential": {"lattice_angstrom": [[4.174, 8.349, 0.0], [-8.349, 4.174, 0.0], [2.099, 4.143, 39.042]], "species": ["In", "In", "In", "In", "In", "In", "Ti", "Ti", "In", "Ti", "In", "In", "In", "In", "In", "Ti", "Ti", "Ti", "P", "Ti", "P", "P", "P", "Ti", "P", "In", "In", "In", "In", "In", "P", "P", "P", "P", "P", "In", "In", "In", "In", "In", "P", "P", "P", "P", "P", "In", "In", "In", "In", "In", "P", "P", "P", "P", "P", "In", "In", "In", "In", "In", "P", "P", "P", "P", "P", "In", "In", "In", "In", "In", "P", "P", "P", "P", "P", "In", "In", "In", "In", "In", "P", "P", "P", "P", "P", "In", "In", "In", "In", "In", "P", "P", "P", "P", "P", "In", "In", "In", "In", "In", "Ti", "P", "P", "P", "P", "In", "In", "In", "Ti", "Ti", "Ti", "In", "In", "In", "In", "In", "In", "Ti", "Ti", "Ti", "In", "In", "In", "In", "In", "In", "In", "In", "In", "Ti", "Ti", "Ti", "In", "In", "In", "In", "In", "In", "Ti", "Ti", "Ti", "In", "In", "In"], "cartesian_positions_angstrom": [[-2.191, 1.495, -16.689], [0.499, 7.062, -16.616], [-0.953, 4.263, -16.539], [-1.995, 8.407, -16.124], [-4.75, 2.8, -16.067], [-3.449, 5.691, -15.95], [1.236, 4.965, -14.79], [2.666, 7.651, -14.832], [-4.206, 9.39, -14.68], [-0.186, 2.151, -14.509], [-6.937, 3.962, -14.587], [-5.752, 6.714, -14.286], [-2.832, 1.665, -13.783], [-0.229, 7.437, -13.704], [-1.429, 4.633, -13.563], [-4.299, 4.261, -13.422], [-1.555, 9.972, -13.387], [-2.968, 7.157, -13.144], [2.006, 6.257, -12.821], [-4.29, 11.578, -12.393], [-0.25, 1.512, -11.996], [-3.382, 9.312, -11.966], [-4.694, 6.065, -11.906], [-5.518, 8.383, -11.759], [-4.196, 2.56, -11.684], [-1.836, 6.309, -10.593], [-6.728, 6.024, -10.297], [-2.084, 2.079, -10.277], [1.017, 6.422, -10.29], [-1.942, 10.358, -10.057], [-6.235, 8.368, -9.18], [-2.068, 4.258, -8.958], [2.047, 8.318, -8.843], [-6.305, 4.138, -8.715], [-2.033, 8.215, -8.766], [0.019, 8.358, -7.275], [-4.091, 4.215, -7.386], [-4.214, 8.338, -7.473], [-0.083, -0.038, -7.303], [0.013, 4.184, -7.484], [-4.167, 2.131, -5.895], [-4.187, 6.293, -5.93], [-4.197, 10.376, -5.913], [0.007, 2.116, -5.945], [0.023, 6.214, -5.909], [2.087, 6.262, -4.428], [-2.087, 2.087, -4.428], [-2.087, 6.262, -4.428], [-2.087, 10.436, -4.428], [-6.262, 6.262, -4.428], [2.087, 8.349, -2.952], [-2.087, 4.174, -2.952], [-2.087, 8.349, -2.952], [-6.262, 4.174, -2.952], [2.087, 4.174, -2.952], [-4.174, 8.349, -1.476], [0.0, 0.0, -1.476], [0.0, 4.174, -1.476], [0.0, 8.349, -1.476], [-4.174, 4.174, -1.476], [-4.174, 10.436, 0.0], [0.0, 2.087, 0.0], [0.0, 6.262, 0.0], [-4.174, 2.087, 0.0], [-4.174, 6.262, 0.0], [-2.087, 6.262, 1.476], [-2.087, 10.436, 1.476], [-6.262, 6.262, 1.476], [2.087, 6.262, 1.476], [-2.087, 2.087, 1.476], [-2.087, 8.349, 2.952], [-6.262, 4.174, 2.952], [2.087, 4.174, 2.952], [2.087, 8.349, 2.952], [-2.087, 4.174, 2.952], [0.0, 4.174, 4.428], [0.0, 8.349, 4.428], [-4.174, 4.174, 4.428], [-4.174, 8.349, 4.428], [0.0, 0.0, 4.428], [0.054, 6.251, 5.931], [-4.214, 2.084, 5.898], [-4.198, 6.269, 5.923], [-4.227, 10.43, 5.913], [0.065, 2.094, 5.904], [-6.245, 6.278, 7.479], [2.1, 6.265, 7.495], [-2.066, 2.052, 7.265], [-2.069, 6.32, 7.322], [-2.155, 10.449, 7.369], [-2.297, 4.17, 8.703], [-1.97, 8.355, 8.837], [2.127, 8.425, 8.886], [-6.341, 4.155, 8.91], [-6.178, 8.34, 9.052], [-0.326, 3.961, 10.149], [0.069, 9.135, 10.247], [-4.266, 3.661, 10.282], [-4.209, 12.464, 10.482], [-3.732, 8.023, 10.611], [1.943, 4.189, 11.562], [-4.615, 10.284, 11.831], [0.697, 2.082, 12.038], [0.007, 5.396, 12.466], [1.511, 8.505, 12.555], [-2.404, 6.727, 12.83], [-1.201, 9.577, 12.916], [-4.015, 4.199, 12.96], [1.956, 6.399, 13.614], [-0.775, 0.946, 13.73], [0.542, 3.579, 14.054], [-4.919, 8.013, 14.289], [-3.572, 10.861, 14.302], [-6.326, 5.254, 14.395], [-2.135, 3.171, 14.963], [0.672, 8.75, 15.093], [-0.685, 5.999, 15.169], [-4.989, 2.822, 15.467], [-3.549, 5.642, 15.462], [-2.197, 8.397, 15.48], [0.044, 2.042, 16.662], [2.81, 7.643, 16.667], [1.474, 4.829, 16.659], [-5.717, 4.96, 17.287], [-2.983, 10.528, 17.274], [-4.374, 7.75, 17.266], [-3.138, 3.674, 17.825], [-0.423, 9.287, 17.937], [-1.823, 6.5, 17.923], [-7.901, 4.307, 19.078], [-5.114, 9.875, 19.12], [-6.497, 7.072, 19.126], [-1.0, 2.593, 19.484], [1.81, 8.156, 19.564], [0.414, 5.371, 19.447], [-5.137, 4.66, 20.142], [-2.393, 10.253, 20.233], [-3.755, 7.451, 20.17], [-3.732, 2.206, 20.6], [-0.934, 7.786, 20.572], [-2.305, 4.997, 20.551], [-7.415, 5.757, 21.701], [-4.606, 11.337, 21.843], [-5.931, 8.514, 21.779]]}, "structure_relaxed_in_r2scan": {"lattice_angstrom": [[4.174, 8.349, 0.0], [-8.349, 4.174, 0.0], [2.093, 4.141, 39.019]], "species": ["In", "In", "In", "In", "In", "In", "Ti", "Ti", "In", "Ti", "In", "In", "In", "In", "In", "Ti", "Ti", "Ti", "P", "Ti", "P", "P", "P", "Ti", "P", "In", "In", "In", "In", "In", "P", "P", "P", "P", "P", "In", "In", "In", "In", "In", "P", "P", "P", "P", "P", "In", "In", "In", "In", "In", "P", "P", "P", "P", "P", "In", "In", "In", "In", "In", "P", "P", "P", "P", "P", "In", "In", "In", "In", "In", "P", "P", "P", "P", "P", "In", "In", "In", "In", "In", "P", "P", "P", "P", "P", "In", "In", "In", "In", "In", "P", "P", "P", "P", "P", "In", "In", "In", "In", "In", "Ti", "P", "P", "P", "P", "In", "In", "In", "Ti", "Ti", "Ti", "In", "In", "In", "In", "In", "In", "Ti", "Ti", "Ti", "In", "In", "In", "In", "In", "In", "In", "In", "In", "Ti", "Ti", "Ti", "In", "In", "In", "In", "In", "In", "Ti", "Ti", "Ti", "In", "In", "In"], "cartesian_positions_angstrom": [[-2.203, 1.518, -16.69], [0.472, 7.063, -16.589], [-0.949, 4.272, -16.525], [-2.036, 8.402, -16.135], [-4.772, 2.774, -16.079], [-3.449, 5.656, -15.96], [1.289, 4.956, -14.751], [2.69, 7.642, -14.85], [-4.194, 9.411, -14.64], [-0.156, 2.123, -14.533], [-6.91, 3.955, -14.58], [-5.722, 6.699, -14.329], [-2.837, 1.657, -13.811], [-0.243, 7.445, -13.714], [-1.427, 4.617, -13.524], [-4.293, 4.236, -13.405], [-1.539, 9.975, -13.377], [-2.983, 7.154, -13.106], [1.927, 6.318, -12.811], [-4.325, 11.616, -12.458], [-0.275, 1.538, -11.991], [-3.386, 9.352, -11.956], [-4.688, 6.065, -11.897], [-5.534, 8.398, -11.851], [-4.172, 2.536, -11.668], [-1.815, 6.314, -10.599], [-6.724, 6.037, -10.313], [-2.071, 2.084, -10.236], [1.033, 6.417, -10.272], [-1.935, 10.355, -10.045], [-6.235, 8.375, -9.172], [-2.08, 4.27, -8.939], [2.049, 8.316, -8.825], [-6.304, 4.144, -8.72], [-2.02, 8.212, -8.76], [0.026, 8.359, -7.266], [-4.098, 4.216, -7.378], [-4.211, 8.34, -7.489], [-0.077, -0.044, -7.298], [0.017, 4.178, -7.495], [-4.171, 2.134, -5.883], [-4.186, 6.299, -5.92], [-4.193, 10.372, -5.904], [0.005, 2.115, -5.934], [0.02, 6.208, -5.903], [2.087, 6.262, -4.428], [-2.087, 2.087, -4.428], [-2.087, 6.262, -4.428], [-2.087, 10.436, -4.428], [-6.262, 6.262, -4.428], [2.087, 8.349, -2.952], [-2.087, 4.174, -2.952], [-2.087, 8.349, -2.952], [-6.262, 4.174, -2.952], [2.087, 4.174, -2.952], [-4.174, 8.349, -1.476], [0.0, 0.0, -1.476], [0.0, 4.174, -1.476], [0.0, 8.349, -1.476], [-4.174, 4.174, -1.476], [-4.174, 10.436, 0.0], [0.0, 2.087, 0.0], [0.0, 6.262, 0.0], [-4.174, 2.087, 0.0], [-4.174, 6.262, 0.0], [-2.087, 6.262, 1.476], [-2.087, 10.436, 1.476], [-6.262, 6.262, 1.476], [2.087, 6.262, 1.476], [-2.087, 2.087, 1.476], [-2.087, 8.349, 2.952], [-6.262, 4.174, 2.952], [2.087, 4.174, 2.952], [2.087, 8.349, 2.952], [-2.087, 4.174, 2.952], [0.0, 4.174, 4.428], [0.0, 8.349, 4.428], [-4.174, 4.174, 4.428], [-4.174, 8.349, 4.428], [0.0, 0.0, 4.428], [0.07, 6.252, 5.92], [-4.207, 2.084, 5.893], [-4.198, 6.266, 5.916], [-4.212, 10.43, 5.906], [0.075, 2.094, 5.894], [-6.242, 6.266, 7.487], [2.121, 6.251, 7.505], [-2.053, 2.04, 7.261], [-2.056, 6.309, 7.306], [-2.142, 10.437, 7.384], [-2.26, 4.157, 8.689], [-1.943, 8.33, 8.828], [2.144, 8.42, 8.874], [-6.338, 4.143, 8.916], [-6.132, 8.336, 9.047], [-0.301, 3.983, 10.144], [0.096, 9.103, 10.266], [-4.242, 3.638, 10.27], [-4.212, 12.426, 10.497], [-3.744, 8.005, 10.551], [1.942, 4.202, 11.601], [-4.578, 10.259, 11.851], [0.648, 2.097, 12.0], [0.02, 5.404, 12.521], [1.547, 8.432, 12.529], [-2.478, 6.771, 12.852], [-1.238, 9.623, 12.909], [-4.003, 4.192, 12.942], [1.948, 6.373, 13.679], [-0.78, 0.965, 13.727], [0.581, 3.533, 14.049], [-4.918, 8.016, 14.276], [-3.576, 10.872, 14.315], [-6.316, 5.248, 14.401], [-2.11, 3.165, 14.932], [0.674, 8.736, 15.056], [-0.7, 5.973, 15.174], [-4.972, 2.828, 15.421], [-3.552, 5.606, 15.454], [-2.174, 8.39, 15.479], [0.04, 2.083, 16.678], [2.821, 7.668, 16.626], [1.493, 4.863, 16.654], [-5.757, 4.942, 17.275], [-3.004, 10.524, 17.254], [-4.394, 7.747, 17.232], [-3.178, 3.684, 17.823], [-0.452, 9.289, 17.912], [-1.853, 6.506, 17.92], [-7.965, 4.325, 19.054], [-5.172, 9.902, 19.091], [-6.557, 7.098, 19.092], [-1.048, 2.604, 19.491], [1.747, 8.168, 19.535], [0.364, 5.391, 19.44], [-5.19, 4.686, 20.125], [-2.433, 10.266, 20.197], [-3.803, 7.472, 20.134], [-3.782, 2.221, 20.593], [-0.987, 7.817, 20.587], [-2.351, 5.019, 20.553], [-7.427, 5.783, 21.691], [-4.63, 11.369, 21.784], [-5.959, 8.537, 21.749]]}}], "notes_on_the_results": {"notes": ["the search could add or remove atoms at the chemical potentials given, as if from a reservoir, and the interface energy includes what that gained; had the two crystals been their only source, with pure elements left over, the same cells would give 0.78 J/m², or less if those elements reacted in turn"]}, "run_times": ["structure search with the learned potential PET-MAD, 2 runs (144 to 149 atoms): 958 to 1,046 s each on 16 vCPUs (AMD EPYC).", "r²SCAN relaxation in our DFT code, 2 runs (144 to 149 atoms): 189 to 264 s each on 16 vCPUs (AMD EPYC).", "r²SCAN single point in our DFT code (149 atoms): 845 s on 16 vCPUs (AMD EPYC).", "r²SCAN single point in our DFT code (144 atoms): 128 s on 60 vCPUs (Intel Xeon)."]}